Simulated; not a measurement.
{"defect": "a vacancy of O", "place": "5.8 Å into the amorphous Al₂O₃ from interface 2, the lower cation-terminated (001) face of InP under Al₂O₃", "stack": "Al₂O₃ on In-terminated InP(001)", "series": ["the O vacancy in a stack of Al₂O₃ on In-terminated InP(001), by its depth at interface 2, the lower cation-terminated (001) face of InP under Al₂O₃"], "model": "The clean cell has 262 atoms and is 11.8 × 11.8 Å in the plane. It repeats 19 Å of InP and 13 Å of amorphous Al₂O₃, with no vacuum. The cell is a periodic stack of 19 Å of InP(001), at its own r²SCAN lattice in the plane, and 13 Å of amorphous Al₂O₃, of about 3.2 g/cm³. The channel's two faces have 34 In–O and 2 In–H bonds. The film has just enough oxygen to close every shell. The learned potentials NEP89 and PET-MAD melted the film and cooled it over about 140 ps, with restraints that kept the faces' chosen bonds, the layers and a small dipole, and kept it from crystallising. It was chosen from several such quenches for a clean gap and a weak field in the channel, in r²SCAN, as Al₂O₃ on cation-terminated In₀.₅Ga₀.₅As(001), whose elements were then changed. r²SCAN made and undid 12 defects in it, to let it settle, and relaxed its atoms and its period. A real interface has many local structures, and this is only one model. The disorder of so small a cell leaves a built-in field of about 0.5 V/nm in the film, in HSE06, which shifts its levels with depth.", "method": "Plane-wave PAW DFT in our DFT code, with waves that fade out about a cutoff of 510 eV and end at 561, the one k-point (¼, ¼, ¼) and 0.01 eV of Gaussian smearing. The meta-GGA r²SCAN and the screened hybrid HSE06 each relaxed all the atoms, at a fixed lattice. The learned potential PET-MAD, which knows no charge, relaxed 48 starts near this site and proposed 16 forms. Rough neutral single points, and then the relaxed states' orbitals, suggested which charges could be stable with the Fermi level between about -1.6 and 2.9 eV on HSE06's scale below. No charge past ±4 was tried, nor past ±2 in a cell that differs from the clean one only by an O atom or an added H. r²SCAN relaxed the likeliest forms, and some that were built by rule, with the charge +2, +1 or 0. In each charge that it held, it also relaxed any new form among the lowest two that another learned potential found from those forms and 32 or more distortions. That search had two rounds, whose starts and forms are counted together, repeats included. The second had more and other distortions, and handed up to twice as many forms to r²SCAN. HSE06 relaxed the lowest of them and further starts, with the charge +2, +1 or 0. Each charge's lowest state was then solved again, in every functional, with a free spin and a search for lower electronic states. A charge counts only if it stays at the defect. Its periodic images are removed by this study's own solution of Komsa and Pasquarello's model, with a Gaussian charge and a fitted dipole between layers of calculated permittivity, lined up at the far atoms. As a check, HSE06 relaxed each state again in a cell of twice the area, without that search. A layer's band edges are calculated apart, in the same functional on a k-mesh, and lined up by the potential at its inner atoms. They are the bulk material's, and lack a thin layer's confinement, though a monolayer's are those of the lone sheet. A crystal's have r²SCAN's shift from spin–orbit coupling, which nothing else has, and a glass's lie in the tails of its bands. No energy has vibrations or temperature.", "known_errors": "Against 10 measured levels of dangling bonds at Si and SiC under SiO₂, HSE06 was 0.58 eV off on average (28% of the gap). That failed our check, as it did no better between like cases than predicting no change. On Si its +1/0 levels were on average 0.31 eV too low (28%), and its 0/−1 levels 0.13 eV too high (12%). On SiC those of a C adatom over a second-layer C, which may not be the measured centre, were 2.01 eV too high (62%). Against 46 measured levels of main-group defects in bulk crystals, placed in the middle of such stacks' channels, HSE06 gave a value for 43, and was 0.13 eV off on average (7% of the gap). That missed our marks, but beat predicting no change between like cases. Against 24 measured levels of transition metals placed likewise, HSE06 was 0.18 eV off on average (13% of the gap). That passed our check. Against 9 measured levels in insulators, which are less surely assigned, HSE06 gave a value for 7, and was 0.54 eV off on average (8% of the insulator's calculated gap), mostly too low. That missed our marks, but beat predicting no change between like cases. Against 36 measured valence offsets at insulators, HSE06 was 0.73 eV off on average (36% of their size), mostly too low. That missed our marks, but beat predicting no change between like cases. HSE06's isotropic hyperfine couplings were a median of 22% from 9 measured ones. That missed our marks, but beat predicting no change between like cases. This stack's HSE06 barrier for electrons from the valence edge of InP into amorphous Al₂O₃, as a mean over its interfaces, is 0.16 eV (4%) over the median of 2 laboratories' measurements, which span 0.6 eV. A 4×4 k-mesh moved r²SCAN's formation energies of seven defects by up to 0.03 eV (about 1%) in a stack on Si that is 12 Å wide, and a Si vacancy's by 0.18 eV (about 5%) in one of 11 Å. The search for forms had one round unless the method says two, and it can miss a lower one, above all in a glass. After one round, a harder search put some charge over 0.1 eV lower in r²SCAN in 18 of 70 random defects, by 0.55 eV on average (19% of those formation energies) and up to 1.3. After two, a third round did so in 8 of 50 others, by 0.47 eV on average (23% of those formation energies) and up to 1.0. A state with fewer than two unpaired electrons had our DFT code's light search for lower electronic states, and its standard one lowered none of 180 such states. In 139 defects, VASP's r²SCAN levels on the same structures differed by 0.02 eV on average (0.8% of the first layer's HSE06 gap).", "notes": ["In r²SCAN charge +2 lies 3.76 eV lower, by its relaxation alone, once the defect has moved to a site nearby, which isn't counted here.", "A cell of twice the area moves HSE06's energy of charge +2 by -0.16 eV, so the values aren't converged to better than that.", "No vacancy was annealed. An ionic glass can close up around an ionised one, so charge +2 may reach lower forms, which would raise its levels. In two bulk cells of amorphous IGZO, anneals gained 0.5 to 0.9 eV, though much of that may have been the glass's own ageing.", "The defect may have further levels in its own layer's wider gap, since a charge whose orbital lies in the bands of InP can't be kept on it here."], "conventions": "Edges, levels and orbitals count from each functional's own valence edge of InP, where that layer comes nearest to the defect. A formation energy has the Fermi level there, and exchanges atoms with O₂ molecules. Atoms keep their numbers in the clean stack. The near atoms' places count from the defect's centre, with z across the layers. Each is at its periodic image nearest that, so a bond may cross the cell's edge. An IAO charge is an atom's charge in our DFT code's intrinsic atomic orbitals. A distortion includes any shift of whole layers against each other, which so small a cell can exaggerate.", "the_site_in_the_clean_stack_in_HSE06": {"atoms": [{"atom": "O255", "bonds_angstrom": ["Al 1.759", "Al 1.765", "Al 1.937"], "bond_angles_degrees": [107.1, 119.5, 127.0], "iao_charge": -0.89}], "distances_between_its_neighbours_angstrom": [2.97, 3.15, 3.2]}, "band_edges_eV": {"HSE06": {"InP": {"valence": 0.0, "conduction": 1.32}, "amorphous Al₂O₃": {"valence": -1.57, "conduction": 3.86}}, "HISS": {"InP": {"valence": 0.0, "conduction": 1.7}, "amorphous Al₂O₃": {"valence": -2.03, "conduction": 4.47}}, "TASK": {"InP": {"valence": 0.0, "conduction": 1.78}, "amorphous Al₂O₃": {"valence": -1.12, "conduction": 5.0}}, "r²SCAN": {"InP": {"valence": 0.0, "conduction": 1.0}, "amorphous Al₂O₃": {"valence": -1.02, "conduction": 3.36}}, "G₀W₀ from HSE06, in the bulk crystal, on HSE06's scale, with no like correction to the defect's levels": {"known_error": "G₀W₀'s edges aren't shown to be better than the hybrids'. It has no vertex terms or vibrations, its gap of Si is 1.41 eV, or 26% over the 1.12 measured at room temperature, and a start from r²SCAN made seven crystals' gaps 6 to 15% narrower.", "InP": {"valence": -0.57, "conduction": 0.9}}}, "lowest held charges as the Fermi level rises through the gap of InP": {"HSE06": ["+2", "+1", "0"], "HISS": ["+2", "+1", "0"], "TASK": ["+2", "+1", "0"], "r²SCAN": ["+2", "+1", "0"]}, "charge_transition_levels": [{"charges": "+2/+1", "eV": {"HSE06": 1.07, "HISS": 1.34, "TASK": 0.66, "r²SCAN": 0.53}, "against InP": {"in the gap": ["HSE06", "HISS", "TASK", "r²SCAN"]}, "in_HSE06": {"both_charges_can_be_the_lowest": true, "mass_weighted_distortion_angstrom_root_u": 12.8, "note": "The two charges differ in their bonds, so the distortion and any relaxation energy include that rebonding, which may have a barrier.", "from the edges of InP, eV": {"over_valence": 1.07, "under_conduction": 0.25}, "from the edges of amorphous Al₂O₃, eV": {"over_valence": 2.64, "under_conduction": 2.79}, "eV in a cell of twice the area": 1.19}}, {"charges": "+1/0", "eV": {"HSE06": 1.14, "HISS": 1.43, "TASK": 1.25, "r²SCAN": 0.94}, "against InP": {"in the gap": ["HSE06", "HISS", "TASK", "r²SCAN"]}, "in_HSE06": {"both_charges_can_be_the_lowest": true, "mass_weighted_distortion_angstrom_root_u": 3.8, "note": "The two charges differ in their bonds, so the distortion and any relaxation energy include that rebonding, which may have a barrier.", "from the edges of InP, eV": {"over_valence": 1.14, "under_conduction": 0.18}, "from the edges of amorphous Al₂O₃, eV": {"over_valence": 2.72, "under_conduction": 2.72}, "at the fixed atoms of charge 0": {"vertical_level_eV": -0.17, "relaxation_energy_eV": 1.31}, "eV in a cell of twice the area": 1.19}}], "U = E(q+1) + E(q−1) − 2E(q), in eV, by q": {"+1": {"HSE06": 0.07, "HISS": 0.1, "TASK": 0.59, "r²SCAN": 0.4}}, "charge_states": [{"charge": "+2", "formation_energy_eV": {"HSE06": 4.09, "HISS": 4.0, "r²SCAN": 5.11}, "in_HSE06": {"net_spin_moment_mu_B": 0, "atoms": [{"atom": "Al218", "bonds_angstrom": {"O132": 1.753, "O214": 1.834, "O194": 1.909, "O254": 1.926, "O228": 2.024}, "iao_charge": 1.35, "iao_charge_in_the_clean_stack": 1.36}, {"atom": "Al222", "bonds_angstrom": {"O215": 1.746, "O230": 1.754, "O198": 1.757, "O243": 1.961, "O185": 2.103}, "iao_charge": 1.33, "iao_charge_in_the_clean_stack": 1.36}, {"atom": "Al208", "bonds_angstrom": {"O240": 1.784, "O250": 1.792, "O204": 1.806, "O189": 1.883, "O239": 2.101}, "iao_charge": 1.34, "iao_charge_in_the_clean_stack": 1.31}, {"atom": "O132", "bonds_angstrom": {"Al154": 1.717, "Al218": 1.753}, "bond_angles_degrees": [135.0], "iao_charge": -0.93, "iao_charge_in_the_clean_stack": -0.89}, {"atom": "Al152", "bonds_angstrom": {"O189": 1.747, "O160": 1.768, "O229": 1.796, "O131": 1.829}, "bond_angles_degrees": [84.7, 101.0, 104.7, 110.9, 111.9, 136.5], "iao_charge": 1.37, "iao_charge_in_the_clean_stack": 1.33}, {"atom": "Al188", "bonds_angstrom": {"O231": 1.823, "O109": 1.827, "O200": 1.849, "O159": 1.874, "O256": 1.972}, "iao_charge": 1.3, "iao_charge_in_the_clean_stack": 1.28}, {"atom": "O203", "bonds_angstrom": {"Al147": 1.776, "Al163": 1.875, "Al223": 1.891}, "bond_angles_degrees": [94.9, 130.0, 135.0], "iao_charge": -0.91, "iao_charge_in_the_clean_stack": -0.89}], "distances_across_the_defect_angstrom": {"Al218–Al208": 4.0, "Al218–Al222": 4.79, "Al222–Al208": 5.07}, "new_bonds_angstrom": {"O185–Al222": 2.1, "Al208–O239": 2.1, "Al218–O228": 2.02, "Al218–O254": 1.93, "Al222–O243": 1.96}, "broken_bonds_angstrom": {"O132–Al152": 2.89, "Al188–O203": 2.63}, "largest_move_of_a_host_atom_angstrom": {"within 5 Å": 1.76, "beyond": 0.31}, "included_correction_for_periodic_images_eV": 0.24, "near_atoms_angstrom": {"Al218": [-1.23, -1.26, 1.09], "O240": [2.16, 0.07, 1.15], "Al208": [2.41, -0.68, -0.44], "O132": [-1.26, -2.19, -0.39], "O228": [-0.47, -0.09, 2.56], "O189": [1.36, -1.83, -1.5], "O194": [0.32, -2.21, 1.66], "O250": [2.19, 0.43, -1.84], "Al221": [1.28, -0.82, 2.49], "O214": [-2.86, -0.43, 0.96], "O230": [-0.15, 2.95, -1.03], "O198": [-1.74, 2.5, 1.18], "Al222": [-0.35, 3.43, 0.64], "O215": [0.52, 2.86, 2.04], "Al174": [2.09, -1.01, -2.99], "O204": [3.25, -2.16, 0.17], "O254": [-2.12, -2.07, 2.6], "Al152": [1.08, -3.55, -1.4], "Al154": [-2.49, -2.84, -1.4], "O239": [4.4, -0.01, -0.26], "O160": [0.45, -4.68, -0.19], "O185": [1.32, 4.68, 0.46], "O229": [0.63, -4.04, -3.07], "O243": [-1.53, 4.99, 0.56], "O131": [2.65, -4.46, -1.18], "O159": [4.54, 1.89, -2.54], "Al223": [3.98, 3.93, -0.47], "O256": [3.17, 2.67, -4.36], "O200": [-5.12, 3.2, -3.1], "O203": [4.67, 4.72, -2.04], "Al163": [-5.36, 4.3, -1.67], "Al188": [5.08, 2.98, -3.97], "Al147": [3.96, 5.5, -3.47], "O109": [5.19, 2.21, -5.62], "O231": [5.09, 4.69, -4.58]}}, "change of HSE06's formation energy in a cell of twice the area, eV": -0.16}, {"charge": "+1", "formation_energy_eV": {"HSE06": 5.16, "HISS": 5.34, "r²SCAN": 5.64}, "in_HSE06": {"net_spin_moment_mu_B": 1, "atoms": [{"atom": "Al218", "bonds_angstrom": {"O132": 1.767, "O194": 1.787, "O214": 1.8}, "bond_angles_degrees": [100.0, 107.8, 131.7], "iao_charge": 1.18, "iao_charge_in_the_clean_stack": 1.36}, {"atom": "Al222", "bonds_angstrom": {"O198": 1.739, "O230": 1.781, "O215": 1.785}, "bond_angles_degrees": [89.9, 101.5, 110.8], "iao_charge": 1.14, "iao_charge_in_the_clean_stack": 1.36}, {"atom": "Al208", "bonds_angstrom": {"O240": 1.789, "O204": 1.791, "O250": 1.792, "O189": 1.873, "O239": 2.062}, "iao_charge": 1.29, "iao_charge_in_the_clean_stack": 1.31}], "distances_across_the_defect_angstrom": {"Al218–Al222": 3.11, "Al218–Al208": 3.63, "Al222–Al208": 3.75}, "new_bonds_angstrom": {"Al208–O239": 2.06}, "largest_move_of_a_host_atom_angstrom": {"within 5 Å": 0.67, "beyond": 0.23}, "hirshfeld_spins": {"Al222": 0.35, "Al218": 0.3}, "hyperfine_couplings_MHz": [{"atom": "Al222", "isotope": "Al-27", "isotropic": 456.3, "principal_values": [429.3, 429.6, 510.0]}, {"atom": "Al218", "isotope": "Al-27", "isotropic": 315.9, "principal_values": [294.4, 294.5, 359.0]}, {"atom": "O214", "isotope": "O-17", "isotropic": -42.0, "principal_values": [-53.1, -36.5, -36.2]}, {"atom": "O228", "isotope": "O-17", "isotropic": -28.7, "principal_values": [-41.6, -22.3, -22.2]}], "localised_orbitals": [{"eV": -0.43, "spin": "up", "filling": 1.0, "share_on_the_near_atoms": 0.89, "largest_shares": {"Al222": 0.3, "Al218": 0.26, "O228": 0.07, "O214": 0.05}}, {"eV": 2.23, "spin": "down", "filling": 0.0, "share_on_the_near_atoms": 0.65, "largest_shares": {"Al222": 0.23, "Al218": 0.2, "O214": 0.03}}], "included_correction_for_periodic_images_eV": 0.08, "near_atoms_angstrom": {"Al218": [-0.97, -1.33, 0.5], "Al222": [-0.28, 1.7, 0.56], "O240": [2.17, 0.14, 1.17], "Al208": [2.48, -0.65, -0.41], "O194": [0.22, -2.08, 1.6], "O189": [1.38, -1.78, -1.42], "O230": [-0.18, 2.61, -0.97], "O132": [-1.01, -2.55, -0.78], "O228": [-0.31, 0.12, 2.84], "O214": [-2.66, -0.77, 0.76], "O250": [2.2, 0.45, -1.79], "Al221": [1.29, -0.72, 2.56], "O198": [-1.8, 2.27, 1.2], "O215": [0.59, 2.55, 1.87], "Al174": [2.08, -0.99, -2.94], "Al152": [0.84, -3.46, -1.28], "O204": [3.3, -2.12, 0.21], "O239": [4.43, 0.01, -0.24]}}, "change of HSE06's formation energy in a cell of twice the area, eV": -0.04}, {"charge": "0", "formation_energy_eV": {"HSE06": 6.3, "HISS": 6.77, "r²SCAN": 6.58}, "in_HSE06": {"net_spin_moment_mu_B": 0, "atoms": [{"atom": "Al218", "bonds_angstrom": {"O132": 1.84, "O194": 1.857, "O214": 1.866, "Al222": 2.698}, "bond_angles_degrees": [91.1, 94.8, 101.3, 110.4, 118.6, 142.2], "iao_charge": 0.93, "iao_charge_in_the_clean_stack": 1.36}, {"atom": "Al222", "bonds_angstrom": {"O198": 1.786, "O230": 1.83, "O215": 1.883, "Al218": 2.698}, "bond_angles_degrees": [84.0, 96.7, 102.9, 105.5, 125.5, 128.2], "iao_charge": 0.92, "iao_charge_in_the_clean_stack": 1.36}, {"atom": "Al208", "bonds_angstrom": {"O240": 1.784, "O250": 1.793, "O204": 1.797, "O189": 1.861, "O239": 2.182}, "iao_charge": 1.3, "iao_charge_in_the_clean_stack": 1.31}], "distances_across_the_defect_angstrom": {"Al218–Al222": 2.7, "Al218–Al208": 3.35, "Al222–Al208": 3.59}, "new_bonds_angstrom": {"Al208–O239": 2.18, "Al218–Al222": 2.7}, "largest_move_of_a_host_atom_angstrom": {"within 5 Å": 0.59, "beyond": 0.16}, "localised_orbitals": [{"eV": 0.36, "spin": "both", "filling": 1.0, "share_on_the_near_atoms": 0.94, "largest_shares": {"Al222": 0.32, "Al218": 0.31}}], "included_correction_for_periodic_images_eV": 0.0, "near_atoms_angstrom": {"Al218": [-0.84, -1.13, 0.37], "Al222": [-0.34, 1.52, 0.45], "Al208": [2.39, -0.66, -0.36], "O240": [2.25, 0.11, 1.24], "O194": [0.22, -2.02, 1.61], "O189": [1.39, -1.79, -1.44], "O230": [-0.25, 2.63, -1.0], "O132": [-0.96, -2.55, -0.79], "O250": [2.21, 0.44, -1.77], "O214": [-2.64, -0.84, 0.78], "Al221": [1.31, -0.75, 2.61], "O228": [-0.21, 0.13, 3.07], "O215": [0.57, 2.49, 1.78], "O198": [-1.8, 2.26, 1.18], "Al174": [2.1, -0.99, -2.93], "Al152": [0.8, -3.45, -1.27], "O204": [3.26, -2.13, 0.19], "O239": [4.48, -0.04, -0.22]}}, "change of HSE06's formation energy in a cell of twice the area, eV": 0.01}], "to_add_to_HSE06's_formation_energies_eV": {"with O from amorphous Al₂O₃ that is in equilibrium with the element Al": -5.0}, "agreement_of_the_functionals": {"formation_energies_of_one_sign": "3 of 3"}, "run_times": ["r²SCAN relaxation in our DFT code, 14 runs (261 to 262 atoms): 101 to 861 s each on 16 vCPUs (AMD EPYC, AMD EPYC 9755, Intel Xeon).", "search of the defect's forms with the learned potential PET-MAD, 2 runs (261 atoms): 483 to 505 s each on 16 vCPUs (AMD EPYC).", "r²SCAN single point with a search for lower states in our DFT code, 4 runs (261 to 262 atoms): 168 to 416 s each on 16 vCPUs (AMD EPYC, Intel Xeon, Intel Xeon 6975P-C).", "r²SCAN rough single points on the proposed forms in our DFT code, 4 runs (261 atoms): 141 to 615 s each on 16 vCPUs (AMD EPYC, Intel Xeon).", "relaxations with a learned potential, and not DFT, 6 runs (261 atoms): 7 to 12 s each on one shared H100.", "HSE06 relaxation in our DFT code, 4 runs (261 to 262 atoms): 233 to 473 s each on 32 vCPUs (AMD EPYC, Intel Xeon).", "HSE06 single point with a search for lower states in our DFT code (262 atoms): 54 s on one H200.", "HSE06 single point with a search for lower states in our DFT code, 4 runs (261 atoms): 805 to 3,338 s each on 32 vCPUs (AMD EPYC, AMD EPYC 9755).", "HISS single point with a search for lower states in our DFT code, 3 runs (261 atoms): 1,170 to 1,372 s each on 32 vCPUs (AMD EPYC, AMD EPYC 9755).", "HISS single point with a search for lower states in our DFT code (262 atoms): 61 s on one H200.", "TASK single point with a search for lower states in our DFT code, 4 runs (261 to 262 atoms): 163 to 418 s each on 16 vCPUs (AMD EPYC, AMD EPYC 9755, Intel Xeon 6975P-C).", "HSE06 relaxation in our DFT code (524 atoms): 54 s on one H200.", "HSE06 relaxation in our DFT code, 3 runs (523 atoms): 56 to 113 s each on one H100."]}